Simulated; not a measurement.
{"formula": "K3ScOs2O9", "space_group": "P-3m1", "property": "plasma frequency and Fermi velocity", "method": {"name": "r²SCAN", "program": "The DFT code and BoltzTraP2 26.3.1", "known_error": "In our tests on 28 metals, its plasma frequencies missed the measured ones by 13% in the median and were mostly too high, most of all in the magnets Fe and FeSn, at 1.7 and 2.6 times the measured."}, "notes": ["BoltzTraP2 interpolated the bands from 1103 irreducible k-points. The sums over the Fermi surface are at 300 K, without spin–orbit coupling. The plasma frequency is Drude's, unscreened. All electrons are taken to have one mean free path λ, which isn't calculated. Correlations that make electrons heavier are left out.", "These are the figures of the magnetic order that is given, and can change much with that order.", "The remaining notes are on the crystal's structure and ground state.", "Without a U, r²SCAN can turn an insulating oxide or halide with moments into a metal.", "r²SCAN can give a metal moments that are too large, or that the real one lacks, and can choose the wrong order."], "caution": "The crystal's structure or ground state is in some doubt; see the notes after the results.", "values": {"plasma_frequency_eV": 2.89, "rms_fermi_velocity_1e5_m_per_s": 3.8, "resistivity_times_mean_free_path_1e-16_ohm_m2": 22.8, "lowest_plasma_frequency_eV": 1.36, "highest_plasma_frequency_eV": 3.41, "resistivity_times_mean_free_path_along_best_axis_1e-16_ohm_m2": 16.4, "resistivity_times_mean_free_path_along_worst_axis_1e-16_ohm_m2": 106}, "structure": {"cell": {"a": 5.567, "c": 6.851}, "sites": [["K", "1a", 0, 0, 0], ["K", "2d", "1/3", "2/3", 0.3387], ["Sc", "1b", 0, 0, 0.5], ["Os", "2d", "1/3", "2/3", 0.8387], ["O", "3e", 0.5, 0, 0], ["O", "6i", 0.1746, 0.8254, 0.6812]], "relaxed_in": "r²SCAN", "starting_structure": "a calculated one from the Alexandria database"}, "ground_state": {"method": "r²SCAN", "program": "dft", "energy_above_hull_meV_per_atom": 0, "magnetic_order": "antiferromagnetic", "kind_of_order_is_decided_in_this_method": false}, "notes_on_the_results": {"notes": ["The plasma frequency is 3.41 eV in the ab plane and 1.36 along c, with a root mean square of 2.89. On their own k-mesh, these sums have 0.27 states per eV and atom at the Fermi level.", "The resistivity times λ is 16.4 × 10⁻¹⁶ Ω m² in the ab plane and 106 along c, with a harmonic mean of 22.8.", "The remaining notes are on the crystal's structure and ground state.", "The magnetic order is undecided, since the lowest states are too close to rank with confidence.", "The moments vanish in a run with spin–orbit coupling, so the magnetic order that is given may exist only without it."]}, "run_times": {"this_property": ["r²SCAN single point with band energies, 11 runs (30 atoms, 243 k-points, spin-polarised): from 46 s (bands at 31 k-points) to 3.1 min (bands at 449 k-points) on 16 vCPUs, summing to 19 min.", "BoltzTraP2, band interpolation and Boltzmann transport, 5 runs (30 atoms, 14 bands): from 2 s (31 irreducible k-points) to 10 s (1,103 irreducible k-points) on 4 vCPUs (Intel Xeon), summing to 22 s.", "Together these used 5.2 vCPU-hours."]}}